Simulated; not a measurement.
{"material": "amorphous Si₆₄Al₃₆ oxide", "nominal_atomic_percent": {"Al": 12.77, "O": 64.54, "Si": 22.7}, "how_its_cells_were_made": "The learned potential PET-MAD-S 1.6 cooled 6 melts of about 100 atoms (starting temperature 4000 to 4400 K) at 88 to 96 K/ps, with its pressure corrected to DFT's, to 45% of their starting temperature, and then to 300 K in a few ps. VASP, in r²SCAN+rVV10 without spin, then relaxed each glass's atoms and volume at 0 K. Springs kept the hot anions from pairing. So fast a quench leaves more disorder than a real glass has, and the composition may really crystallise or unmix.", "cell": "Number 2 of 6. One cell's values scatter about the glass's.", "atoms_in_the_cell": {"Al": 12, "O": 62, "Si": 22}, "structure": {"method": "A learned potential's quench, last relaxed in r²SCAN+rVV10 by our DFT code.", "cubic_cell_side_angstrom": 11.038, "positions_angstrom": {"Al": [[4.63, 5.51, 8.03], [5.54, 9.87, 5.26], [3.8, 7.93, 3.88], [2.83, 7.87, 6.82], [0.29, 1.52, 8.95], [10.87, 10.51, 3.37], [8.22, 5.96, 7.13], [3.13, 10.19, 9.41], [5.42, 6.48, 5.59], [6.22, 3.87, 3.59], [3.16, 2.91, 8.04], [4.84, 3.14, 5.82]], "O": [[6.35, 8.47, 9.29], [8.78, 6.74, 3.41], [3.41, 8.22, 2.27], [0.32, 5.12, 8.57], [9.97, 7.95, 9.79], [1.57, 2.83, 8.91], [8.04, 8.61, 0.36], [4.44, 3.74, 4.11], [8.14, 4.06, 3.43], [6.45, 5.61, 4.27], [10.73, 1.41, 7.28], [4.02, 10.64, 4.83], [2.55, 9.16, 8.01], [6.17, 10.38, 0.11], [6.8, 1.04, 9.26], [0.05, 5.14, 5.88], [8.28, 0.85, 0.43], [1.41, 6.99, 7.12], [3.04, 5.01, 2.15], [9.83, 6.92, 7.41], [5.9, 9.6, 6.95], [10.2, 8.94, 3.19], [10.57, 1.6, 10.49], [10.25, 0.0, 4.95], [8.6, 5.29, 5.64], [10.53, 0.23, 1.82], [6.73, 11.03, 4.76], [3.3, 2.64, 6.39], [8.35, 1.35, 6.37], [4.32, 0.15, 8.77], [3.89, 6.23, 4.38], [5.26, 4.76, 6.54], [8.14, 6.17, 10.66], [1.48, 0.09, 8.94], [10.11, 7.11, 1.24], [1.58, 10.51, 3.61], [2.66, 8.57, 5.16], [5.77, 1.48, 6.85], [0.41, 6.72, 3.67], [4.27, 6.97, 7.05], [6.42, 2.65, 4.89], [1.74, 4.7, 10.85], [1.7, 10.78, 6.23], [9.56, 2.56, 1.87], [10.65, 4.42, 3.27], [1.94, 4.54, 4.42], [5.77, 5.77, 9.28], [5.95, 4.0, 1.94], [4.69, 2.68, 8.8], [6.89, 7.13, 6.89], [5.72, 1.81, 0.51], [8.1, 4.89, 8.42], [3.35, 6.65, 0.12], [10.93, 9.37, 7.72], [9.92, 2.48, 4.7], [5.36, 8.18, 4.7], [8.38, 9.01, 7.85], [5.47, 7.97, 0.68], [3.28, 9.25, 10.82], [4.25, 4.06, 0.04], [6.93, 3.84, 10.57], [3.01, 4.74, 8.46]], "Si": [[9.8, 1.26, 0.87], [2.47, 10.26, 4.88], [3.34, 4.85, 3.72], [9.08, 7.41, 0.03], [9.79, 8.39, 8.26], [6.8, 0.8, 10.88], [5.69, 3.43, 0.49], [1.27, 10.17, 7.62], [9.59, 3.22, 3.31], [3.15, 5.11, 0.56], [5.42, 1.28, 8.46], [3.84, 8.08, 0.73], [0.21, 6.0, 7.21], [6.93, 1.27, 5.67], [8.08, 5.56, 4.18], [6.8, 8.58, 7.75], [10.17, 7.42, 2.86], [1.59, 4.45, 9.28], [6.53, 8.84, 10.88], [0.5, 5.23, 4.32], [9.9, 1.27, 5.85], [7.21, 5.18, 9.73]]}}, "density": {"method": "The volume that VASP's r²SCAN+rVV10 gave after the learned potential's quench.", "known_error": "It was 4% from the measured density (root mean square) in 45 oxide glasses and dense films.", "g_per_cm3": 2.39}, "thermal_conductivity": {"method": "Calculated by the harmonic theory of Allen and Feldman, in r²SCAN+rVV10 without spin, by our plane-wave PAW DFT code. That relaxed the cell's atoms again at its volume, to 0.003 eV/Å, and found its force constants by perturbation theory, at 500 eV and Γ. They were interpolated to 4×4×4 wavevectors, with the long-ranged forces of the Born charges. A mode's diffusivity sums its couplings to the others by the heat flux, and we gave that sum's delta function a Gaussian's standard deviation of 1.6 meV, which is four spacings of the lower half of the modes. The modes have Bose–Einstein statistics, and the structure is frozen at every temperature. Anharmonicity, the long free paths of sound waves, any electrons' heat and a film's interfaces are left out.", "known_error": "It usually reads low, and it failed its check on films. For about 55 bulk oxide glasses at room temperature, it gave a median 0.8 of the measured value, and 0.65 to 1.1 for eight in ten. About a quarter of those were measured as diffusivities, which we multiplied by our own heat capacities. For 19 oxide and nitride films the median was 0.8 too, but that range was 0.5 to 1.6, and it predicted the changes between one laboratory's films no better than assuming none. In–Zn and In–Ga–Zn oxides read 0.45 to 0.75, and no oxide of Hf or Zr could be checked. Other temperatures are nearly unchecked, and the cold values can be much lower still, as Si₃N₄'s was at 100 K.", "at_300_k_w_per_m_k": 0.934, "along_x_y_and_z_at_300_k_w_per_m_k": [0.916, 0.827, 1.06], "by_temperature_w_per_m_k": {"100 K": 0.439, "150 K": 0.629, "200 K": 0.763, "250 K": 0.861, "300 K": 0.934, "400 K": 1.03, "500 K": 1.09, "600 K": 1.13}}, "dielectric_response": {"method": "Perturbation theory in r²SCAN+rVV10 by our DFT code, on a shifted 2×2×2 mesh, with the ions' part from the harmonic modes at Γ. One soft mode can dominate that part in a cell.", "known_error": "These weren't themselves checked against measurements. In 356 oxide cells both constants were a median 2% above those of a method in VASP, whose static constant erred by about 25% against measured oxides. That one was 1.6 to 1.8 times too high for five of nine films with much La or Zr, and only 0.4 to 0.6 of the four highest measured constants, those of Nb₂O₅, SrTa₂O₆, LaLuO₃ and a bismuth borate.", "electronic_dielectric_constant": 2.27, "static_dielectric_constant": 4.73, "mean_born_charges_e": {"Al": 2.66, "O": -1.65, "Si": 3.19}}, "run_times": ["r²SCAN+rVV10 relaxation, perturbation theory with a field and Allen–Feldman sums in our DFT code (96 atoms): 363 s on 16 vCPUs (AMD EPYC)."]}